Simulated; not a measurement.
{"formula": "NaBeN", "space_group": "Cmce", "property": "band gap", "method": {"name": "HSE06, without phonons or spin–orbit coupling, but for the values that name the coupling", "program": "dft", "known_error": "In our tests on 150 semiconductors to which it gave 1 to 4 eV, HSE06 missed the measured gap by 0.3 eV on average, and was up to about 1 eV too narrow in ionic ones."}, "notes": ["HSE06's band edges were sought on its k-mesh, at points where the ground state's bands lie at or near their edges, and where its own levels pointed to a narrower gap. So a place that symmetry doesn't fix is usually taken from those bands, and is only rough.", "Coordinates of k are in the reciprocal axes of the conventional cell."], "values": {"band_gap_eV": 2.39, "gap_type": "indirect", "valence_top_at": "near k = (0.91, 0.08, 0.06)", "conduction_bottom_at": "Γ", "least_direct_gap_eV": 2.47, "least_direct_gap_at": "Γ", "band_gap_with_spin_orbit_eV": 2.39}, "structure": {"cell": {"a": 8.116, "b": 5.638, "c": 5.657}, "sites": [["Na", "8d", 0.1756, 0, 0], ["Be", "8f", 0, 0.1299, 0.3695], ["N", "8f", 0, 0.1656, 0.6636]], "relaxed_in": "r²SCAN", "starting_structure": "a calculated one, made by putting other elements into a structure from the Materials Project or the Crystallography Open Database and relaxing it with the learned potential PET-OMat"}, "ground_state": {"method": "r²SCAN", "program": "dft", "energy_above_hull_meV_per_atom": 0, "band_gap_eV": 1.71, "magnetic_order": "none"}, "notes_on_the_results": {"notes": ["Spin–orbit coupling doesn't change the gap in r²SCAN on this structure, and so is taken not to change HSE06's.", "The remaining notes are on the crystal's structure and ground state.", "The crystal's relaxation began in space group P2_1/c with 12 atoms in the primitive cell, and ended within 0.03 Å of the higher symmetry of space group Cmce."]}, "run_times": {"this_property": ["HSE06 single point with band energies (12 atoms, 72 k-points, bands at 2 k-points): 8 s on 16 vCPUs (AMD EPYC).", "r²SCAN+SOC single point with band energies (12 atoms, 72 k-points, with a search for the band edges over many further k-points): 8 s on 16 vCPUs (AMD EPYC).", "Together these used 4.3 vCPU-minutes.", "Of these, the runs added for a study of the band edges with spin–orbit coupling (methods run: r²SCAN+SOC) used 2.1 vCPU-minutes.", "A calculation may also rest on runs that weren't added for it."]}}